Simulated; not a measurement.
{"formula": "MgB2", "space_group": "P6/mmm", "property": "relaxed structure and ground state", "method": {"name": "LAK", "program": "VASP 6.6.1", "in_general": "The crystal is relaxed with density functional theory in VASP, a plane-wave PAW code, using LAK, a meta-GGA functional, with spin. DFT starts from a learned potential's guess (PET-MAD or PET-OMat) where that lies near the starting structure, and from the starting structure too where the guess goes far. A few collinear magnetic orders are tried wherever a moment survives, and the relaxation keeps the starting symmetry unless such an order lowers it. All this is at 0 K, for perfectly ordered crystals, without zero-point energy, spin–orbit coupling, a Hubbard U or long-range dispersion forces. VASP gives the energies, forces and stresses, and our own optimiser moves the atoms and the cell, with the stress corrected for the finite cutoff."}, "values": {"volume_Å3_per_atom": 9.46, "density_g_per_cm3": 2.69, "formation_energy_eV_per_atom": -0.15, "band_gap_eV": 0.0, "magnetic_order": "none"}, "structure": {"cell": {"a": 3.068, "c": 3.482}, "sites": [["Mg", "1a", 0, 0, 0], ["B", "2d", "1/3", "2/3", 0.5]], "relaxed_in": "LAK", "starting_structure": "a measured one from the Crystallography Open Database", "before_relaxation": {"space_group": "P6/mmm", "cell": {"a": 3.085, "c": 3.523}, "sites": [["Mg", "1a", 0, 0, 0], ["B", "2d", "1/3", "2/3", 0.5]]}}, "measured": ["Measured at an unlisted temperature: a = 3.085 Å and c = 3.523 Å (J. Appl. Chem. USSR, engl. trans. 44, 970, 1971; COD 1000026). The relaxed volume is 2.2% smaller."], "notes_on_the_results": {"notes": ["Relaxed MgB₂: space group P6/mmm, 3 atoms in the primitive cell, 9.46 Å³ per atom, 2.69 g/cm³", "Neighbours: Mg has 12 B at 2.48 Å and 6 Mg at 3.07 Å. B has 3 B at 1.77 Å and 6 Mg at 2.48 Å.", "Formation energy: −0.150 eV per atom, from hcp Mg (space group P6_3/mmc) and α-rhombohedral B (space group R-3m).", "Magnetism: no moments survive from a start with parallel spins.", "Band gap (LAK): none, so it is a metal. The density of states at the Fermi level, averaged over about 0.1 eV, is 0.21 per eV per atom."]}, "run_times": {"this_calculation": ["VASP, LAK single point (3 atoms, 6×6×6 k-mesh, spin-polarised, light settings): 25 s on 4 vCPUs (AMD EPYC).", "The learned potential PET-OMat, finite-difference Hessian to precondition DFT's relaxation, 2 runs (3 atoms): 9 to 12 s each on 4 vCPUs (AMD EPYC).", "VASP, LAK relaxation, 2 runs (3 atoms, 3 steps): 44 s (900 k-points) and 65 s (4,335 k-points) on 4 vCPUs (AMD EPYC).", "VASP, LAK single point with band energies (3 atoms, 1,859 k-points, bands at 288 k-points): 45 s on 4 vCPUs (AMD EPYC).", "Together these used 13 vCPU-minutes."]}}